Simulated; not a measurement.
{"formula": "Mg3ZnPo4", "space_group": "P-43m", "property": "spin–orbit splittings at the band edges", "method": {"name": "r²SCAN with spin–orbit coupling", "program": "dft", "known_error": "In our tests on 11 semiconductors with no atom heavier than tellurium, r²SCAN's split-off energies were typically 5% under the measured ones (in Carrier and Wei, arXiv:cond-mat/0403409), while its gaps are usually too narrow, and its spin splittings have had only one test against measurement (Sakano et al., arXiv:1205.3005)."}, "notes": ["The bands, and so the gap, were made self-consistent with spin–orbit coupling, with no atom moved.", "The remaining notes are on the crystal's structure and ground state.", "Nearly all the compounds of Po from which the hull is built are copies of like elements' compounds, so a missing competing phase is likelier than usual.", "The ground state's two gaps alone don't show whether spin–orbit coupling has inverted the bands.", "Without spin–orbit coupling, the gap in r²SCAN+rVV10 of a compound of Pb, Bi or Po can be far wider than the real one, as it is in PbTe and Bi₂Te₃.", "With spin–orbit coupling a gap in r²SCAN+rVV10 is usually too narrow, unless the bands are inverted, so it needn't be nearer the real one than the gap without."], "caution": "Some of these results are doubtful; see the notes after them.", "structure": {"cell": {"a": 6.544}, "sites": [["Mg", "3c", 0, 0.5, 0.5], ["Zn", "1a", 0, 0, 0], ["Po", "4e", 0.2424, 0.2424, 0.2424]], "relaxed_in": "r²SCAN+rVV10", "starting_structure": "a guess, made by putting other elements into another crystal's structure, with its cell estimated from like compounds, by learned potentials and a fit to DFT's volumes"}, "values": {"r²SCAN_gap_without_the_coupling_eV": 1.28, "r²SCAN_gap_with_the_coupling_eV": 0.56, "valence_top_at": "Γ", "conduction_bottom_at": "Γ", "valence_spin_splitting_meV": 0, "conduction_spin_splitting_meV": 0, "conduction_spin_splitting_coefficient_α_eV_Å": "under 0.05"}, "ground_state": {"method": "r²SCAN+rVV10", "program": "dft", "energy_above_hull_meV_per_atom": 14, "magnetic_order": "none"}, "notes_on_the_results": {"notes": ["In so narrow a gap the coupling may have inverted the bands, which this calculation doesn't check.", "Without the coupling, the valence edge at Γ is a threefold level. With it, the second pair of levels there lies under 1 meV lower than the first, and the third 1.65 eV lower. The closest fit to one threefold level has a split-off energy of 1.65 eV. That doesn't count as a value, since without the coupling another level lies 1.43 eV lower, and the coupling here may be strong enough to mingle the two.", "Without the coupling, the conduction edge isn't a threefold level that lies clear of the other bands, so it gets no split-off energy.", "Spins at the valence edge: the band's two branches lie within 1 meV of each other. At Γ the level is fourfold, or nearly, so no one linear coefficient describes it.", "Spins at the conduction edge: the band's two branches lie within 1 meV of each other. Near Γ they have no splitting that is linear in k, or one with a coefficient under 0.05 eV Å."]}, "run_times": {"this_property": ["r²SCAN single point, 2 runs (8 atoms): 7 s (32 k-points) and 14 s (128 k-points) on 4 vCPUs (Intel Xeon).", "r²SCAN single point with band energies, 2 runs (8 atoms, 32 k-points): 9 s (bands at 2 k-points) and 24 s (bands at 19 k-points) on 4 vCPUs (Intel Xeon).", "r²SCAN+SOC single point with band energies (8 atoms, 32 k-points, with a search for the band edges over many further k-points): 2.5 min on 16 vCPUs (Intel Xeon).", "Together these used 43 vCPU-minutes."]}}